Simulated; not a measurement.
{"formula": "CuZrF6", "space_group": "P-1", "property": "phonon spectrum", "method": {"name": "harmonic phonons by finite displacements in r²SCAN", "program": "The DFT code for the forces and phonopy 4.13 for the interpolation, with our own scripts for the force constants and sums", "known_error": "In our tests of r²SCAN on magnetic insulators, mostly with a U, the highest optical frequency at Γ, without any longitudinal shift, was typically 1% from the measured one and at worst 35% (17 crystals), and the entropy, which lacks the spins' part, up to 22% too low (4)."}, "notes": ["The force constants are from frozen waves at 12 distinct wavevectors, on a superlattice that is at least 10 Å across.", "The LO–TO splitting is from Born charges and ε∞ found by perturbation theory with PBEsol+U, on the crystal as relaxed in PBEsol+U, with a U of 7 eV on Cu, so the longitudinal modes and the highest frequency are less sure than the rest.", "The optical frequencies at Γ are without the shift of the longitudinal modes.", "The sums over the modes are given whether or not the crystal survives to each temperature, and leave out anharmonicity, thermal expansion and the spins' part.", "An instability between the calculated wavevectors could be missed, as could a weak one to a uniform strain.", "The Debye temperature is that of a Debye spectrum with the same mean frequency, and can lie far from the usual one, which rests on the sound waves.", "A negative frequency is an imaginary one.", "Wavevectors q are in the reciprocal axes of the conventional cell.", "The remaining notes are on the crystal's structure and ground state.", "r²SCAN can choose the wrong magnetic order, or give one to a crystal that really has none."], "caution": "Some of these results are doubtful; see the notes after them.", "structure": {"cell": {"a": 5.218, "b": 5.287, "c": 5.51, "alpha": 62.31, "beta": 89.77, "gamma": 62.03}, "sites": [["Cu", "1a", 0, 0, 0], ["Zr", "1f", 0.5, 0, 0.5], ["F", "2i", 0.1414, 0.1042, 0.2429], ["F", "2i", 0.2386, 0.1133, 0.7523], ["F", "2i", 0.3823, 0.4767, 0.2623]], "relaxed_in": "r²SCAN", "starting_structure": "a calculated one from the Materials Project"}, "values": {"has_imaginary_modes": false, "highest_frequency_cm-1": 658, "optical_frequencies_at_gamma_cm-1": [85, 99, 106, 141, 156, 168, 177, 187, 196, 218, 240, 246, 257, 334, 340, 373, 485, 494, 497, 512, 638], "highest_longitudinal_frequency_at_gamma_cm-1": 658, "frequencies_at_zone_boundary_cm-1": {"q = (1/2, 0, 0)": [26, 65, 93, 96, 115, 134, 139, 148, 157, 168, 199, 206, 231, 233, 244, 298, 298, 314, 368, 484, 510, 512, 628, 630], "q = (0, 0, 1/2)": [35, 79, 91, 107, 112, 138, 143, 151, 160, 191, 197, 204, 208, 210, 250, 283, 308, 312, 365, 488, 507, 513, 633, 646], "q = (0, 1/2, 0)": [37, 40, 95, 102, 108, 114, 135, 153, 157, 179, 199, 201, 208, 229, 240, 263, 345, 363, 373, 494, 498, 549, 575, 619], "q = (0, 1/2, 1/2)": [40, 72, 79, 111, 112, 119, 145, 162, 167, 174, 193, 207, 219, 227, 249, 269, 297, 327, 371, 491, 507, 513, 630, 632], "q = (1/2, 1/2, 0)": [53, 67, 89, 104, 105, 113, 125, 146, 163, 180, 191, 204, 223, 233, 244, 267, 298, 330, 368, 498, 506, 511, 632, 636], "q = (1/2, 1/2, 1/2)": [57, 63, 82, 115, 118, 118, 140, 143, 164, 172, 191, 191, 207, 231, 242, 255, 356, 378, 452, 495, 498, 527, 572, 605], "q = (1/2, 0, 1/2)": [58, 62, 85, 111, 116, 134, 136, 157, 158, 163, 180, 193, 210, 224, 246, 260, 353, 380, 446, 496, 497, 528, 573, 604]}, "dispersion_cm-1": {"(ζ, 0, 0)": {"ζ = 0": [0, 0, 0, 85, 99, 106, 144, 157, 173, 177, 193, 209, 240, 246, 255, 257, 340, 341, 373, 485, 494, 509, 638, 644], "ζ = 1/8*": [10, 21, 29, 86, 94, 116, 142, 156, 174, 179, 192, 209, 239, 247, 255, 257, 333, 337, 378, 485, 493, 509, 637, 641], "ζ = 1/4*": [33, 44, 55, 86, 95, 129, 138, 150, 174, 181, 192, 205, 234, 244, 253, 265, 320, 331, 380, 485, 494, 510, 633, 638], "ζ = 3/8*": [40, 60, 80, 89, 107, 135, 141, 143, 164, 178, 195, 204, 230, 237, 248, 281, 309, 321, 373, 484, 505, 511, 629, 633], "ζ = 1/2": [26, 65, 93, 96, 115, 134, 139, 148, 157, 168, 199, 206, 231, 233, 244, 298, 298, 314, 368, 484, 510, 512, 628, 630]}, "(0, ζ, 0)": {"ζ = 0": [0, 0, 0, 85, 99, 107, 142, 156, 177, 184, 194, 218, 229, 240, 246, 257, 336, 351, 373, 485, 494, 497, 638, 648], "ζ = 1/8*": [-18, 16, 38, 89, 101, 110, 142, 159, 173, 183, 195, 210, 224, 238, 245, 258, 337, 353, 372, 489, 495, 499, 634, 643], "ζ = 1/4*": [-16, 28, 67, 100, 104, 120, 135, 159, 169, 177, 189, 203, 223, 232, 241, 260, 340, 357, 371, 494, 500, 507, 619, 633], "ζ = 3/8*": [29, 36, 89, 105, 112, 113, 130, 152, 164, 176, 189, 206, 215, 231, 238, 262, 343, 361, 372, 495, 498, 530, 594, 624], "ζ = 1/2": [37, 40, 95, 102, 108, 114, 135, 153, 157, 179, 199, 201, 208, 229, 240, 263, 345, 363, 373, 494, 498, 549, 575, 619]}, "(0, 0, ζ)": {"ζ = 0": [0, 0, 0, 85, 99, 112, 141, 157, 177, 180, 187, 218, 235, 240, 246, 257, 334, 340, 373, 485, 497, 506, 638, 654], "ζ = 1/8*": [18, 30, 39, 90, 98, 114, 145, 155, 174, 180, 188, 214, 234, 241, 249, 254, 329, 335, 378, 485, 497, 506, 637, 653], "ζ = 1/4*": [32, 56, 72, 94, 101, 120, 150, 151, 175, 177, 191, 208, 228, 233, 250, 261, 319, 326, 378, 486, 501, 506, 636, 650], "ζ = 3/8*": [37, 73, 89, 99, 109, 131, 145, 150, 168, 184, 194, 205, 216, 219, 250, 276, 312, 316, 370, 487, 506, 509, 634, 647], "ζ = 1/2": [35, 79, 91, 107, 112, 138, 143, 151, 160, 191, 197, 204, 208, 210, 250, 283, 308, 312, 365, 488, 507, 513, 633, 646]}}, "density_of_states": {"bin_width_cm-1": 40, "percent_of_modes": [1, 8, 12, 13, 12, 11, 8, 2, 5, 4, 1, 0, 11, 2, 1, 7, 0]}, "mean_frequency_cm-1": 264, "mean_frequency_by_element_cm-1": {"Cu": 213, "Zr": 236, "F": 277}, "debye_temperature_of_the_mean_frequency_K": 506, "widest_gap_cm-1": 23, "branch_groups": [{"branches": 19, "range_cm-1": [0, 460], "kinetic_energy_percent": {"F": 72, "Cu": 15, "Zr": 13}}, {"branches": 3, "range_cm-1": [480, 549], "kinetic_energy_percent": {"F": 86, "Zr": 11}}, {"branches": 2, "range_cm-1": [572, 658], "kinetic_energy_percent": {"F": 91}}], "zero_point_energy_meV_per_atom": 49.0, "vibrational_free_energy_meV_per_atom": {"50 K": 49, "100 K": 46, "200 K": 31, "298 K": 8, "600 K": -103, "1000 K": -308}, "vibrational_entropy_J_per_K_mol_atoms": {"50 K": 2.7, "100 K": 8.4, "200 K": 18.8, "298 K": 26.8, "600 K": 42.7, "1000 K": 55.0}, "isochoric_heat_capacity_J_per_K_mol_atoms": {"50 K": 5.2, "100 K": 11.6, "200 K": 18.3, "298 K": 21.2, "600 K": 23.8, "1000 K": 24.5}, "isochoric_specific_heat_at_298_K_J_per_g_K": 0.631, "mean_on_site_force_constant_N_per_m": {"Cu": 225, "Zr": 455, "F": 120}, "rms_displacement_along_one_axis_at_298_K_Å": null, "rms_displacement_along_one_axis_at_0_K_Å": null, "rms_displacement_by_axis_at_298_K_Å": null}, "ground_state": {"method": "r²SCAN", "program": "dft", "energy_above_hull_meV_per_atom": 44, "magnetic_order": "antiferromagnetic"}, "notes_on_the_results": {"notes": ["No mode is imaginary at the wavevectors that were calculated. Between them the interpolation dips to 26i cm⁻¹ in a few modes, which is probably its own error. Calculated directly at q = (0, 1/5, 0), where it gave 21i, the lowest mode is 24 cm⁻¹.", "The zone's boundary is listed only where a wave doubles the cell. The softest mode there has 85% of its kinetic energy on F and 15% on Zr, and moves the atoms mostly along c. F moves furthest.", "The displacements are unsettled and may be far off, and the sums at 50 to 200 K are less sure than the rest, since they rest on the longest waves, which the interpolation makes too soft.", "The forces are those of its calculated antiferromagnetic order at 0 K.", "The dispersion's lines are in the reciprocal axes of the conventional cell, and run from Γ up to the wave that doubles the primitive cell. A point with * is interpolated, which is least sure for the lowest branches, and can make a real mode imaginary. At ζ = 0 the longitudinal modes have their shift for that direction. Here the interpolation may well make the lowest modes too soft.", "The remaining notes are on the crystal's structure and ground state.", "The crystal's relaxation began in space group R-3 with 8 atoms in the primitive cell, and didn't keep that symmetry.", "Without a U, the gap in r²SCAN of a compound with moments on an open d shell can be several times too narrow."]}, "run_times": {"this_property": ["r²SCAN single point, 173 runs (spin-polarised): from 19 s (16 atoms, 128 k-points) to 4.8 min (64 atoms, 32 k-points) on 16 vCPUs, summing to 3.1 h.", "PBEsol+U single point, 4 runs (16 atoms, spin-polarised): from 11 s (24 k-points, light settings) to 22 s (60 k-points) on 4 vCPUs (AMD EPYC), summing to 63 s.", "PBEsol+U single point (16 atoms, 168 k-points, spin-polarised): 22 s on 16 vCPUs (AMD EPYC).", "PBEsol+U search for the lowest filling of the orbitals, 2 runs (16 atoms, 12 k-points, spin-polarised, light settings): 6 to 30 s each on 4 vCPUs (AMD EPYC).", "PBEsol+U relaxation, 2 runs (16 atoms, spin-polarised): 9 s (40 k-points, 2 steps) and 18 s (60 k-points, 9 steps) on 16 vCPUs (AMD EPYC).", "PBEsol+U single point with band energies, 4 runs (16 atoms, 168 k-points, spin-polarised): from 20 s (bands at 15 k-points) to 27 s (bands at 142 k-points) on 16 vCPUs (AMD EPYC), summing to 93 s.", "PBEsol+U DFPT permittivity and Born charges with their ground state (16 atoms, 40 k-points, spin-polarised): 2.0 min on 16 vCPUs (AMD EPYC).", "phonopy, phonon spectrum and thermal properties from given force constants (8 atoms): 4 s on 4 vCPUs (AMD EPYC).", "r²SCAN single point, 13 runs (spin-polarised): from 25 s (16 atoms, 120 k-points) to 3.6 min (80 atoms, 24 k-points) on 16 vCPUs (AMD EPYC), summing to 32 min.", "phonopy, phonon density of states from given force constants (8 atoms): 3 s on 4 vCPUs (AMD EPYC).", "phonopy, phonon dispersion from given force constants (8 atoms): 2 s on 4 vCPUs (AMD EPYC).", "Together these used 60 vCPU-hours."]}}